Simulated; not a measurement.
{"molecule": "LaH(OiPr)2", "what": "How hydridodiisopropoxolanthanum ionises, takes up an electron and breaks into ions, in the gas", "formula": "C6H15LaO2", "ligands": {"OiPr": "isopropoxo"}, "about": "Each species is calculated as one molecule in vacuum, in its lowest form found. Molecules are chosen to fill series, and some have never been made.", "series": ["The ions of MH(OiPr)2, in the gas", "The ions of La(OiPr)2X, in the gas", "The ions of LaHX2, in the gas", "Ions by the loss of H from MH(OiPr)2, in the gas", "Ions by the loss of X from La(OiPr)2X, in the gas", "Ions by the loss of H from LaHX2, in the gas", "Ions by the loss of OiPr from MH(OiPr)2, in the gas", "Ions by the loss of OiPr from La(OiPr)2X, in the gas", "Ions by the loss of X from LaHX2, in the gas"], "method": {"program": "PySCF 2.15.1, with density fitting. Our own code converges most of its orbitals, by direct minimisation, moves the atoms, and does some of its sums in a faster order.", "structures": "Relaxed in ωB97X-D3(BJ) and def2-TZVP (def2-SVP on C and H past 12 atoms), with core potentials beyond Kr, and with diffuse s and p functions for an anion. Differences of its forces gave the harmonic vibrations. Hirshfeld's charges and spins rest on spherical, spin-restricted Hartree–Fock atoms in their ground configurations, with fractional fillings.", "search": "A neutral's shapes, conformers and spins were searched with the learned potential OrbMol-v2, and then with DFT. Each ion was relaxed in its likely spins, first in def2-SVP, from the neutral's structure, from forms that the potential proposed and, with up to 8 atoms, from stretched and bent ones. It's the lowest form that any start reached, even if its bonds changed. Other isomers weren't searched for, and may lie lower.", "energies": "Differences of single points on those structures, with all electrons and scalar relativity (X2C), in x2c-TZVPPall with diffuse s, p and d functions (on H, x2c-TZVPall with a diffuse s). Each electronic state is the lowest found in ωB97X-D3(BJ), and the other methods start from it. Open shells are unrestricted, and so is a singlet where that was found to lower it. The main method is ωB97M-V, whose VV10 term is added after convergence, and B2GP-PLYP is a double hybrid. Each species has the spin that is lowest in ωB97M-V, unless all three other functionals put another lower. PBE0, and r²SCAN more so, tend to spread a hole or an extra electron too widely, which makes such ions too stable. An anion counts only if it holds its electron, in ωB97M-V and at its own structure, since the energy of one that doesn't depends on the basis.", "shared_terms": "Every method's value includes the same spin–orbit shift, from two-component X2C with Boettger's screening, in a split-valence basis, with 30% exact and 70% non-collinear Slater exchange, whose spin part is scaled where a transition metal's spin would otherwise change. In tests that scaling itself lowered a state by up to 0.14 eV (2% of an ionisation energy), and which states had it isn't recorded. The shift can also miss much of a degenerate level's lowering, which matters most in small radicals of heavy metals. Adiabatic values and thresholds are for 0 K, with the same unscaled zero-point energies. Vertical ones have none. An affinity is positive where the anion lies below the neutral.", "neutrals_whose_search_was_refined_in_PBE0-D3(BJ)_in_dft": ["LaH(OiPr)2", "La(OiPr)2", "OiPr"]}, "checks_against_measurements": ["On 24 measured vertical ionisation energies of transition metals' compounds (d⁰ and d¹⁰ halides and oxides, metallocenes and two carbonyls), ωB97M-V is off by a mean of 0.22 eV (2.3%), which passes the limit of 5% that was set beforehand, as do its trends. It had no case like this one, so this counts as unchecked.", "On 23 measured adiabatic ionisation energies of transition metals' compounds (small oxides, carbonyls, Cp compounds and three monofluorides), ωB97M-V is off by a mean of 0.22 eV (2.9%), which passes the limit of 5% that was set beforehand, as do its trends. It had no case like this one, so this counts as unchecked.", "On 36 measured adiabatic electron affinities of transition metals' compounds (mostly oxides and carbonyls, with only two halides), ωB97M-V is off by a mean of 0.20 eV (9.8%), which passes the limit of 12% that was set beforehand, as do its trends. It had no case like this one, so this counts as unchecked.", "On 14 measured vertical detachment energies (two thirds of them of metal halides' closed-shell anions), ωB97M-V is off by a mean of 0.13 eV (2.7%), but that is too few to judge. It gave no value for 1 more. Its mean signed error is -2.0%, and its largest is 0.22 eV. Its differences between related molecules are 17% off, and 5 of the 5 that are clearly not zero have the right sign. The other methods' mean errors are PBE0-D3(BJ) 11.1% on 14, r²SCAN-D4 15.0% on 14, B2GP-PLYP-D3(BJ) 5.4% on 14, CCSD(T) 1.2% on 14.", "On 16 measured thresholds of dissociative ionisation (of halomethanes, three hydrides and three carbonyls), ωB97M-V is off by a mean of 0.25 eV (2.1%), which passes the limit of 3% that was set beforehand, as do its trends. It had no case like this one, so this counts as unchecked.", "Vertical affinities and the other thresholds have no check of their own."], "check_of_the_search": "120 of these molecules, of up to 25 atoms, were drawn at random and calculated again from other starts, with twice the search. Of 63 main-group ones, 59 kept their ionisation energies and adiabatic affinity within 0.05 eV (about 0.5% of an ionisation energy), and in 1 a value changed by over 0.2 eV or only one search found the ion. Of 57 with a transition metal, 54 kept their ionisation energies and adiabatic affinity within 0.05 eV (about 0.5% of an ionisation energy), and in none a value changed by over 0.2 eV or only one search found the ion.", "check_in_a_second_code": "Psi4 1.11 repeated ωB97M-V's single points for 56 small molecules drawn at random, from its own first guess and with no search for the electronic state. Of 99 adiabatic ionisation energies and affinities, 88 agree within 0.02 eV (about 0.2% of an ionisation energy, or 1% of an affinity), and 9 differ by over 0.1 eV. In 8 of those Psi4's total energies are the higher, as they would be if it stopped in a higher state. The median difference is 0.3 meV. ", "ionisation": {"vertical_ionisation_energy": {"eV": {"ωB97M-V": 8.24, "PBE0-D3(BJ)": 7.89, "r²SCAN-D4": 7.62, "B2GP-PLYP-D3(BJ)": 7.96}, "agreement": "They agree on its sign, and span 0.62 eV (8% of ωB97M-V's).", "of_which_eV": {"spin–orbit": 0.0}}, "adiabatic_ionisation_energy": {"the_ion_is": "rearranged", "eV": {"ωB97M-V": 6.76, "PBE0-D3(BJ)": 6.59, "r²SCAN-D4": 6.6, "B2GP-PLYP-D3(BJ)": 6.61}, "agreement": "They agree on its sign, and span 0.17 eV (3% of ωB97M-V's).", "of_which_eV": {"zero-point": 0.23, "spin–orbit": -0.01}}, "the_ion's_relaxation_from_the_neutral's_structure_in_ωB97M-V_eV": -1.7, "the_orbital_that_is_emptied_in_ωB97M-V": {"percent_on": {"H 1s": 64, "La 5d": 12, "La 6s": 10, "O 2p": 7}, "rms_radius_Å": 1.6, "without_that_electron_it_is_a": "doublet"}, "notes": ["LaH(OiPr)2⁺ has 1 new O–H contact at a bonding distance (0.97 Å).", "A spectrum is unlikely to show the adiabatic value, since that form is so unlike the neutral, and a barrier may lie between them.", "In the search's def2-SVP, the lowest form with the neutral's bonds is a doublet 1.1 eV higher, which may not be a minimum."]}, "attachment": {"vertical_electron_affinity": {"eV": {"ωB97M-V": 0.38, "PBE0-D3(BJ)": 0.55, "r²SCAN-D4": 0.55, "B2GP-PLYP-D3(BJ)": 0.47}, "agreement": "They agree on its sign, and span 0.17 eV (45% of ωB97M-V's).", "of_which_eV": {"spin–orbit": 0.0}}, "adiabatic_electron_affinity": {"eV": {"ωB97M-V": 0.45, "PBE0-D3(BJ)": 0.6, "r²SCAN-D4": 0.61, "B2GP-PLYP-D3(BJ)": 0.55}, "agreement": "They agree on its sign, and span 0.16 eV (36% of ωB97M-V's).", "of_which_eV": {"zero-point": 0.04, "spin–orbit": 0.0}}, "anion's_vertical_detachment_energy": {"eV": {"ωB97M-V": 0.56, "PBE0-D3(BJ)": 0.71, "r²SCAN-D4": 0.7, "B2GP-PLYP-D3(BJ)": 0.65}, "agreement": "They agree on its sign, and span 0.15 eV (27% of ωB97M-V's).", "of_which_eV": {"spin–orbit": 0.0}}, "the_ion's_relaxation_from_the_neutral's_structure_in_ωB97M-V_eV": -0.04, "the_extra_electron's_orbital_in_the_relaxed_anion_in_ωB97M-V": {"percent_on": {"La 6s": 40, "La 5d": 22, "beyond the free atoms' filled and partly filled shells": 34}, "rms_radius_Å": 3.1, "without_that_electron_it_is_a": "singlet"}}, "breaking": {"a_threshold_is": "The least energy that an electron has to bring, for two parts at rest in their lowest forms. An ion can appear later than that, since no barrier or rate of breaking is calculated, and attachment happens only at the molecule's resonances, which aren't calculated either. A negative threshold means that the step gives out energy. To break a bond into neutrals or an ion pair, an electron usually has to excite the molecule first, which can take several eV more than the energy given. Only the breaks that are listed were calculated, and another, such as one within a ligand or the loss of H2 or HX, may need less.", "breaks": [{"parts": [{"species": "La(OiPr)2", "name": "diisopropoxolanthanum", "spins": {"La(OiPr)2": "doublet", "La(OiPr)2⁺": "singlet", "La(OiPr)2⁻": "singlet"}, "in_ωB97M-V_eV": {"adiabatic ionisation energy": 4.64, "adiabatic electron affinity": 0.67}}, {"species": "H", "name": "hydrogen atom", "spins": {"H": "doublet", "H⁺": "singlet", "H⁻": "singlet"}, "in_ωB97M-V_eV": {"adiabatic ionisation energy": 13.45, "adiabatic electron affinity": 0.76}}], "thresholds": [{"bond dissociation energy at 0 K": "LaH(OiPr)2 → La(OiPr)2 + H", "eV": {"ωB97M-V": 2.88, "PBE0-D3(BJ)": 2.64, "r²SCAN-D4": 2.66, "B2GP-PLYP-D3(BJ)": 2.64}, "agreement": "They agree on its sign, and span 0.24 eV (8% of ωB97M-V's).", "of_which_eV": {"zero-point": -0.12, "spin–orbit": 0.0}}, {"dissociative ionisation": "e⁻ + LaH(OiPr)2 → La(OiPr)2⁺ + H + 2 e⁻", "eV": {"ωB97M-V": 7.52, "PBE0-D3(BJ)": 7.36, "r²SCAN-D4": 7.36, "B2GP-PLYP-D3(BJ)": 7.36}, "agreement": "They agree on its sign, and span 0.16 eV (2% of ωB97M-V's).", "of_which_eV": {"zero-point": -0.09, "spin–orbit": 0.01}, "dissociation_energy_of_LaH(OiPr)2⁺_into_these_in_ωB97M-V_eV": 0.76}, {"dissociative ionisation": "e⁻ + LaH(OiPr)2 → La(OiPr)2 + H⁺ + 2 e⁻", "eV": {"ωB97M-V": 16.33, "PBE0-D3(BJ)": 16.27, "r²SCAN-D4": 16.27, "B2GP-PLYP-D3(BJ)": 16.22}, "agreement": "They agree on its sign, and span 0.11 eV (1% of ωB97M-V's).", "of_which_eV": {"zero-point": -0.12, "spin–orbit": 0.0}, "dissociation_energy_of_LaH(OiPr)2⁺_into_these_in_ωB97M-V_eV": 9.58}, {"dissociative attachment": "e⁻ + LaH(OiPr)2 → La(OiPr)2⁻ + H", "eV": {"ωB97M-V": 2.21, "PBE0-D3(BJ)": 2.06, "r²SCAN-D4": 2.18, "B2GP-PLYP-D3(BJ)": 2.0}, "agreement": "They agree on its sign, and span 0.21 eV (10% of ωB97M-V's).", "of_which_eV": {"zero-point": -0.15, "spin–orbit": -0.01}, "dissociation_energy_of_LaH(OiPr)2⁻_into_these_in_ωB97M-V_eV": 2.67}, {"dissociative attachment": "e⁻ + LaH(OiPr)2 → La(OiPr)2 + H⁻", "eV": {"ωB97M-V": 2.12, "PBE0-D3(BJ)": 2.05, "r²SCAN-D4": 1.98, "B2GP-PLYP-D3(BJ)": 2.13}, "agreement": "They agree on its sign, and span 0.15 eV (7% of ωB97M-V's).", "of_which_eV": {"zero-point": -0.12, "spin–orbit": 0.0}, "dissociation_energy_of_LaH(OiPr)2⁻_into_these_in_ωB97M-V_eV": 2.57}, {"ion pair": "e⁻ + LaH(OiPr)2 → La(OiPr)2⁺ + H⁻ + e⁻", "eV": {"ωB97M-V": 6.75, "PBE0-D3(BJ)": 6.78, "r²SCAN-D4": 6.68, "B2GP-PLYP-D3(BJ)": 6.85}, "agreement": "They agree on its sign, and span 0.17 eV (3% of ωB97M-V's).", "of_which_eV": {"zero-point": -0.09, "spin–orbit": 0.01}}]}, {"parts": [{"species": "LaH(OiPr)", "name": "hydrido(isopropoxo)lanthanum", "spins": {"LaH(OiPr)": "doublet", "LaH(OiPr)⁺": "singlet", "LaH(OiPr)⁻": "singlet"}, "in_ωB97M-V_eV": {"adiabatic ionisation energy": 5.0, "adiabatic electron affinity": 0.66}}, {"species": "OiPr", "name": "isopropoxyl radical", "spins": {"OiPr": "doublet", "OiPr⁺": "singlet", "OiPr⁻": "singlet"}, "in_ωB97M-V_eV": {"adiabatic ionisation energy, to OiPr⁺ (rearranged)": 5.56, "adiabatic electron affinity": 1.72}, "notes": ["OiPr⁺ has 1 stretched or broken C–H bond (1.89 Å) and 1 new O–H contact at a bonding distance (0.98 Å).", "In the search's def2-SVP, the lowest form with the neutral's bonds is a triplet 4.2 eV higher, which may not be a minimum."]}], "thresholds": [{"bond dissociation energy at 0 K": "LaH(OiPr)2 → LaH(OiPr) + OiPr", "eV": {"ωB97M-V": 4.92, "PBE0-D3(BJ)": 4.65, "r²SCAN-D4": 4.61, "B2GP-PLYP-D3(BJ)": 4.89}, "agreement": "They agree on its sign, and span 0.31 eV (6% of ωB97M-V's).", "of_which_eV": {"zero-point": -0.09, "spin–orbit": 0.01}}, {"dissociative ionisation": "e⁻ + LaH(OiPr)2 → LaH(OiPr)⁺ + OiPr + 2 e⁻", "eV": {"ωB97M-V": 9.91, "PBE0-D3(BJ)": 9.74, "r²SCAN-D4": 9.7, "B2GP-PLYP-D3(BJ)": 9.96}, "agreement": "They agree on its sign, and span 0.26 eV (3% of ωB97M-V's).", "of_which_eV": {"zero-point": -0.06, "spin–orbit": 0.02}, "dissociation_energy_of_LaH(OiPr)2⁺_into_these_in_ωB97M-V_eV": 3.15}, {"dissociative ionisation": "e⁻ + LaH(OiPr)2 → LaH(OiPr) + OiPr⁺ (rearranged) + 2 e⁻", "eV": {"ωB97M-V": 10.48, "PBE0-D3(BJ)": 10.3, "r²SCAN-D4": 10.29, "B2GP-PLYP-D3(BJ)": 10.48}, "agreement": "They agree on its sign, and span 0.19 eV (2% of ωB97M-V's).", "of_which_eV": {"zero-point": -0.03, "spin–orbit": 0.01}, "dissociation_energy_of_LaH(OiPr)2⁺_into_these_in_ωB97M-V_eV": 3.72}, {"dissociative attachment": "e⁻ + LaH(OiPr)2 → LaH(OiPr)⁻ + OiPr", "eV": {"ωB97M-V": 4.26, "PBE0-D3(BJ)": 4.07, "r²SCAN-D4": 4.13, "B2GP-PLYP-D3(BJ)": 4.25}, "agreement": "They agree on its sign, and span 0.19 eV (4% of ωB97M-V's).", "of_which_eV": {"zero-point": -0.12, "spin–orbit": 0.01}, "dissociation_energy_of_LaH(OiPr)2⁻_into_these_in_ωB97M-V_eV": 4.71}, {"dissociative attachment": "e⁻ + LaH(OiPr)2 → LaH(OiPr) + OiPr⁻", "eV": {"ωB97M-V": 3.19, "PBE0-D3(BJ)": 3.02, "r²SCAN-D4": 2.94, "B2GP-PLYP-D3(BJ)": 3.11}, "agreement": "They agree on its sign, and span 0.25 eV (8% of ωB97M-V's).", "of_which_eV": {"zero-point": -0.14, "spin–orbit": 0.01}, "dissociation_energy_of_LaH(OiPr)2⁻_into_these_in_ωB97M-V_eV": 3.65}, {"ion pair": "e⁻ + LaH(OiPr)2 → LaH(OiPr)⁺ + OiPr⁻ + e⁻", "eV": {"ωB97M-V": 8.19, "PBE0-D3(BJ)": 8.11, "r²SCAN-D4": 8.03, "B2GP-PLYP-D3(BJ)": 8.18}, "agreement": "They agree on its sign, and span 0.16 eV (2% of ωB97M-V's).", "of_which_eV": {"zero-point": -0.11, "spin–orbit": 0.02}}]}], "notes": ["In ωB97M-V the lowest dissociative ionisation here is e⁻ + LaH(OiPr)2 → La(OiPr)2⁺ + H + 2 e⁻, at 7.52 eV. It's the lowest in the other methods too.", "In ωB97M-V the lowest dissociative attachment here is e⁻ + LaH(OiPr)2 → La(OiPr)2 + H⁻, at 2.12 eV. Another is lower in B2GP-PLYP-D3(BJ)."]}, "structures": [{"species": "LaH(OiPr)2", "spin": "singlet", "in_ωB97X-D3(BJ)": {"parts": [{"part": "La", "count": 1, "Hirshfeld_charge_e": 0.9}, {"part": "H", "count": 1, "distances_Å": {"La–H": 2.186}, "Hirshfeld_charge_e": -0.3}, {"part": "OiPr", "count": 2, "distances_Å": {"La–O": 2.163}, "Hirshfeld_charge_e": -0.3}], "angles_degrees": {"H–La–O": [112], "O–La–O": [111]}, "zero_point_energy_eV": 5.442, "atoms_Å": "La 0.000 0.000 0.000; H -1.954 0.939 0.283; C 3.651 1.338 -1.420; C 2.307 1.965 -1.789; C 2.167 3.377 -1.222; O 1.254 1.157 -1.330; H 4.495 1.934 -1.803; H 3.729 0.321 -1.836; H 3.746 1.270 -0.322; H 2.244 2.027 -2.894; H 2.955 4.045 -1.607; H 1.187 3.801 -1.490; H 2.244 3.351 -0.122; C 2.276 1.240 3.151; C 1.952 -0.234 2.910; C 3.203 -1.037 2.556; O 0.996 -0.354 1.888; H 1.359 1.798 3.397; H 2.993 1.367 3.978; H 2.717 1.682 2.241; H 1.522 -0.652 3.843; H 3.952 -0.992 3.363; H 2.946 -2.094 2.383; H 3.661 -0.636 1.636"}}, {"species": "LaH(OiPr)2⁺", "spin": "doublet", "⟨S²⟩_in_ωB97M-V": 0.75, "starts_relaxed": {"by the learned potential": 34, "by DFT": 4}, "in_ωB97X-D3(BJ)": {"parts": [{"part": "La", "count": 1, "Hirshfeld_charge_e": 0.85, "Hirshfeld_spin": 0.96}, {"part": "H", "count": 1, "distances_Å": {"La–H": 3.145}, "Hirshfeld_charge_e": 0.21, "Hirshfeld_spin": 0.01}, {"part": "OiPr", "count": 1, "distances_Å": {"La–O": 2.077}, "Hirshfeld_charge_e": -0.18, "Hirshfeld_spin": 0.01}, {"part": "OiPr", "count": 1, "distances_Å": {"La–O": 2.548}, "Hirshfeld_charge_e": 0.13, "Hirshfeld_spin": 0.03}], "angles_degrees": {"H–La–O": [15, 109], "O–La–O": [103]}, "zero_point_energy_eV": 5.669, "atoms_Å": "La 0.000 0.000 0.000; H -0.236 0.471 3.101; C 3.834 1.737 -0.741; C 2.472 2.134 -1.293; C 2.096 3.571 -0.962; O 1.468 1.248 -0.775; H 4.627 2.352 -1.192; H 4.054 0.681 -0.962; H 3.869 1.887 0.351; H 2.476 2.002 -2.389; H 2.829 4.271 -1.390; H 1.104 3.821 -1.369; H 2.074 3.722 0.130; C 2.132 1.627 3.410; C 1.737 0.174 3.222; C 2.731 -0.635 2.411; O 0.439 0.109 2.508; H 1.374 2.182 3.985; H 3.080 1.687 3.965; H 2.270 2.121 2.435; H 1.566 -0.314 4.194; H 3.695 -0.669 2.939; H 2.389 -1.672 2.275; H 2.919 -0.170 1.428"}}, {"species": "LaH(OiPr)2⁻", "spin": "doublet", "⟨S²⟩_in_ωB97M-V": 0.75, "starts_relaxed": {"by the learned potential": 34, "by DFT": 3}, "in_ωB97X-D3(BJ)": {"parts": [{"part": "La", "count": 1, "Hirshfeld_charge_e": 0.15, "Hirshfeld_spin": 0.95}, {"part": "H", "count": 1, "distances_Å": {"La–H": 2.238}, "Hirshfeld_charge_e": -0.32, "Hirshfeld_spin": 0.01}, {"part": "OiPr", "count": 2, "distances_Å": {"La–O": 2.209}, "Hirshfeld_charge_e": -0.41, "Hirshfeld_spin": 0.02}], "angles_degrees": {"H–La–O": [107], "O–La–O": [106]}, "zero_point_energy_eV": 5.398, "atoms_Å": "La 0.000 0.000 0.000; H -1.844 1.193 0.430; C 3.695 1.480 -1.268; C 2.345 2.077 -1.682; C 2.179 3.498 -1.132; O 1.301 1.266 -1.258; H 4.542 2.088 -1.631; H 3.796 0.460 -1.673; H 3.754 1.416 -0.169; H 2.334 2.144 -2.793; H 2.974 4.173 -1.494; H 1.202 3.907 -1.435; H 2.210 3.478 -0.029; C 2.308 1.381 3.180; C 1.998 -0.101 2.940; C 3.274 -0.889 2.625; O 1.069 -0.243 1.918; H 1.378 1.928 3.404; H 3.012 1.524 4.019; H 2.750 1.822 2.271; H 1.573 -0.512 3.884; H 4.008 -0.824 3.448; H 3.029 -1.949 2.453; H 3.741 -0.495 1.706"}}], "run_times": ["ωB97X-D3(BJ) relaxations of a neutral species, with its vibrations, and its single points in four functionals and with spin–orbit coupling, and its ions at that structure, its Hartree–Fock orbitals and its dipole in small fields, in PySCF, 2 runs (23 to 24 atoms): 1,158 to 2,197 s each on 16 vCPUs (AMD EPYC, Intel Xeon).", "search over the ions' shapes, conformers and spins, with the learned potential OrbMol-v2, 4 runs (11 to 24 atoms): 55 to 145 s each on 4 vCPUs (AMD EPYC).", "ωB97X-D3(BJ) relaxations of a cation, with its vibrations, and its single points in four functionals and with spin–orbit coupling, in PySCF, 2 runs (23 to 24 atoms): 646 to 962 s each on 16 vCPUs (AMD EPYC).", "ωB97X-D3(BJ) relaxations of an anion, with its vibrations, and its single points in four functionals and with spin–orbit coupling, in PySCF, 2 runs (23 to 24 atoms): 1,304 to 1,657 s each on 16 vCPUs (AMD EPYC).", "ωB97X-D3(BJ) relaxations of a neutral species, with its vibrations, and its single points in four functionals and with spin–orbit coupling, and its ions at that structure, its Hartree–Fock orbitals and its dipole in small fields, in PySCF, 2 runs (1 to 11 atoms): 6 to 657 s each on 4 vCPUs (AMD EPYC).", "ωB97X-D3(BJ) relaxations of a cation, with its vibrations, and its single points in four functionals and with spin–orbit coupling, in PySCF, 2 runs (1 to 11 atoms): 4 to 291 s each on 4 vCPUs (AMD EPYC).", "ωB97X-D3(BJ) relaxations of an anion, with its vibrations, and its single points in four functionals and with spin–orbit coupling, in PySCF, 2 runs (1 to 11 atoms): 4 to 451 s each on 4 vCPUs (AMD EPYC).", "search over shapes, conformers and spins, with the learned potential OrbMol-v2 (13 atoms): 31 s on 4 vCPUs (AMD EPYC).", "ωB97X-D3(BJ) relaxations of a neutral species, with its vibrations, and its single points in four functionals and with spin–orbit coupling, and its ions at that structure, its Hartree–Fock orbitals and its dipole in small fields, in PySCF (13 atoms): 580 s on 8 vCPUs (AMD EPYC).", "ωB97X-D3(BJ) relaxations of a cation, with its vibrations, and its single points in four functionals and with spin–orbit coupling, in PySCF (13 atoms): 382 s on 8 vCPUs (AMD EPYC).", "ωB97X-D3(BJ) relaxations of an anion, with its vibrations, and its single points in four functionals and with spin–orbit coupling, in PySCF (13 atoms): 858 s on 8 vCPUs (AMD EPYC)."]}